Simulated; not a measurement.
{"formula": "Ca2ZnN2", "space_group": "C2/m", "property": "band gap under pressure", "method": {"name": "r²SCAN, from cells of slightly less and more volume with the shape and atoms relaxed, at 0 K", "program": "dft", "known_error": "In our tests of r²SCAN on nine mostly stiff crystals without moments, the gap's dE/d ln V was on average 1.0 eV from the measured one and its dE/dP 7 meV per GPa, though a soft crystal's error per GPa can be many times that."}, "caution": "Some of these results are doubtful; see the notes after them.", "structure": {"cell": {"a": 11.145, "b": 4.897, "c": 7.097, "beta": 122.49}, "sites": [["Ca", "4i", 0.0483, 0, 0.2596], ["Ca", "4i", 0.333, 0, 0.9421], ["Zn", "4i", 0.3606, 0, 0.3704], ["N", "4i", 0.1794, 0, 0.0918], ["N", "4i", 0.4653, 0, 0.6912]], "relaxed_in": "r²SCAN", "starting_structure": "a calculated one from the Alexandria database"}, "values": {"gap_slope_with_pressure_meV_per_GPa": -14.2, "gap_slope_with_log_volume_eV": 0.88, "least_direct_gap_slope_with_log_volume_eV": 0.88, "hydrostatic_bulk_modulus_GPa": 62.0}, "ground_state": {"method": "r²SCAN", "program": "dft", "energy_above_hull_meV_per_atom": 100, "band_gap_eV": 0.8, "magnetic_order": "none"}, "notes_on_the_results": {"notes": ["With 2% less and more volume (steps of 0.02 in ln V), and the shape and atoms relaxed, the pressure changes by +1.35 and −1.13 GPa, which is a bulk modulus of 62.0 GPa. Each 1% of volume changes a by 0.53%, b by 0.06% and c by 0.67%, and the angles too.", "The r²SCAN gap changes by −19 meV when squeezed and by +16 meV when stretched, so dE/d ln V is 0.88 eV and dE/dP is −14.2 meV per GPa.", "The gap stays direct, so the least direct gap has nearly the same slope.", "A slope of under 1 eV in the volume is within the method's error, so even its sign is unsure.", "The remaining notes are on the crystal's structure and ground state.", "The crystal lies 100 meV per atom above another structure of this formula, a measured one (COD 1005002) in space group I4/mmm.", "At its size, the gap in r²SCAN is typically 20 to 40% too narrow, by our tests, and can be under half the real one."]}, "run_times": {"this_property": ["r²SCAN relaxation in a fixed cell, 9 runs (10 atoms, 240 k-points): from 5 s (3 steps) to 20 s (5 steps) on 16 vCPUs, summing to 1.9 min.", "r²SCAN single point with band energies, 3 runs (10 atoms, 160 k-points, bands at 61 k-points): 18 s each on 4 vCPUs (Intel Xeon), summing to 54 s.", "Together these used 35 vCPU-minutes."]}}